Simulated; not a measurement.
{"formula": "Rb2Cd2Po2S", "space_group": "C2/m", "property": "spin–orbit splittings at the band edges", "method": {"name": "r²SCAN with spin–orbit coupling", "program": "dft", "known_error": "In our tests on 11 semiconductors with no atom heavier than tellurium, r²SCAN's split-off energies were typically 5% under the measured ones (in Carrier and Wei, arXiv:cond-mat/0403409), while its gaps are usually too narrow, and its spin splittings have had only one test against measurement (Sakano et al., arXiv:1205.3005)."}, "notes": ["The bands, and so the gap, were made self-consistent with spin–orbit coupling, with no atom moved.", "The crystal has an inversion, which with time reversal keeps every level twofold, so no band's spins are split.", "The remaining notes are on the crystal's structure and ground state.", "Nearly all the compounds of Po from which the hull is built are copies of like elements' compounds, so a missing competing phase is likelier than usual.", "Without spin–orbit coupling, the gap in r²SCAN+rVV10 of a compound of Pb, Bi or Po can be far wider than the real one, as it is in PbTe and Bi₂Te₃.", "With spin–orbit coupling a gap in r²SCAN+rVV10 is usually too narrow, so it needn't be nearer the real one than the gap without."], "values": {"r²SCAN_gap_without_the_coupling_eV": 1.43, "r²SCAN_gap_with_the_coupling_eV": 0.91, "valence_top_at": "Γ", "conduction_bottom_at": "Γ", "valence_spin_splitting_meV": 0, "valence_spin_splitting_coefficient_α_eV_Å": 0, "conduction_spin_splitting_meV": 0, "conduction_spin_splitting_coefficient_α_eV_Å": 0}, "structure": {"cell": {"a": 14.61, "b": 4.665, "c": 8.612, "beta": 121.38}, "sites": [["Rb", "4i", 0.4483, 0, 0.7005], ["Cd", "4i", 0.189, 0, 0.0748], ["Po", "4i", 0.1825, 0, 0.7184], ["S", "2a", 0, 0, 0]], "relaxed_in": "r²SCAN+rVV10", "starting_structure": "a guess, made by putting other elements into another crystal's structure, with its cell estimated from like compounds, by learned potentials and a fit to DFT's volumes"}, "ground_state": {"method": "r²SCAN+rVV10", "program": "dft", "energy_above_hull_meV_per_atom": 0, "magnetic_order": "none"}, "notes_on_the_results": {"notes": ["Without the coupling, the valence edge at Γ has three levels within 175 meV. With it, the second pair of levels there lies 180 meV lower than the first, and the third 1.19 eV lower. The closest fit to one threefold level has a split-off energy of 1.09 eV. That doesn't count as a value, since without the coupling another level lies 824 meV lower, and the coupling here may be strong enough to mingle the two.", "Without the coupling, the conduction edge isn't a threefold level that lies clear of the other bands, so it gets no split-off energy."]}, "run_times": {"this_property": ["r²SCAN single point, 2 runs (7 atoms): 9 s (45 k-points) and 25 s (189 k-points) on 4 vCPUs (Intel Xeon).", "r²SCAN single point with band energies, 3 runs (7 atoms, 45 k-points): from 12 s (bands at 11 k-points) to 28 s (bands at 100 k-points) on 4 vCPUs (Intel Xeon), summing to 52 s.", "r²SCAN+SOC single point with band energies (7 atoms, 45 k-points, with a search for the band edges over many further k-points): 1.8 min on 16 vCPUs (Intel Xeon).", "Together these used 34 vCPU-minutes."]}}